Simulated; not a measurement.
{"formula": "In4Bi5", "space_group": "C2/m", "property": "relaxed structure and formation energy", "method": {"name": "r²SCAN+rVV10", "program": "dft"}, "notes": ["DFT took every step of the relaxation. No distortion of lower symmetry was looked for, except any that an order of spins or orbitals brings, so the crystal may be unstable against one.", "The values with spin–orbit coupling rest on a further run, with no atom moved. All the others leave it out.", "The hull is built from a list of measured and predicted phases of these elements, in the same method. Most of those were relaxed by a learned potential and then loosely by DFT, which in a few left the potential's cell as it was.", "Without spin–orbit coupling, which lowers free atoms of Tl, Pb, Bi and Po, the cohesive energy is too high.", "The states at the Fermi level are averaged over about 0.1 eV.", "A label such as In1 counts that element's sites, in the structure's order.", "The formation energy is relative to fcc In and rhombohedral Bi."], "caution": "Some of these results are doubtful; see the notes after them.", "values": {"formation_energy_eV_per_atom": 0.046, "energy_above_hull_meV_per_atom": 82, "cohesive_energy_eV_per_atom": 2.54, "band_gap_eV": 0.0, "states_at_fermi_level_per_eV_per_atom": 0.54, "unenhanced_sommerfeld_coefficient_mJ_per_K2_per_mol_of_atoms": 1.28, "density_g_per_cm3": 9.01, "volume_Å3_per_atom": 30.79, "magnetic_order": "none", "formation_energy_with_spin_orbit_eV_per_atom": 0.041, "band_gap_with_spin_orbit_eV": 0.0, "states_at_fermi_level_with_spin_orbit_per_eV_per_atom": 0.55, "dimensions_of_bonding": 3, "is_polar": false, "nearest_neighbours_Å": {"In–In": 3.03, "In–Bi": 3.09}, "neighbours": {"In1": "3 In (2 at 3.03 and 1 at 3.12 Å) and 3 Bi (2 at 3.12 and 1 at 3.13 Å)", "In2": "2 In at 3.03 Å and 4 Bi (1 at 3.09 and 3 at 3.12 Å)", "Bi1": "2 In at 3.13 Å and 4 Bi at 3.23 Å", "Bi2": "3 In (1 at 3.09 and 2 at 3.12 Å) and 3 Bi (1 at 3.19 and 2 at 3.27 Å)", "Bi3": "3 In at 3.12 Å and 3 Bi (1 at 3.19 and 2 at 3.23 Å)"}, "lowest_mixture_of_other_formulas": [{"formula": "InBi", "space_group": "F-43m", "share_of_atoms": 0.889, "formation_energy_eV_per_atom": -0.04, "structure_is_from": "the Materials Project"}, {"formula": "Bi", "share_of_atoms": 0.111}], "energy_above_that_mixture_meV_per_atom": 82, "lower_form_from_a_second_start": {"space_group": "C2/m", "cell": {"a": 14.585, "b": 4.45, "c": 9.425, "beta": 114.84}, "sites": [["In", "4i", 0.0096, 0, 0.6736], ["In", "4i", 0.3371, 0, -0.1125], ["Bi", "2a", 0, 0, 0], ["Bi", "4i", 0.3359, 0, 0.5537], ["Bi", "4i", 0.1707, 0.5, 0.7835]]}}, "structure": {"cell": {"a": 14.263, "b": 4.546, "c": 9.384, "beta": 114.4}, "sites": [["In", "4i", 0.0045, 0, 0.6689], ["In", "4i", 0.3417, 0, 0.2289], ["Bi", "2a", 0, 0, 0], ["Bi", "4i", 0.3406, 0, 0.5575], ["Bi", "4i", 0.323, 0, 0.8856]], "relaxed_in": "r²SCAN+rVV10", "before_relaxation": {"source": "a calculated one from the Alexandria database", "space_group": "C2/m", "cell": {"a": 12.943, "b": 4.359, "c": 10.114, "beta": 97.18}, "sites": [["In", "4i", 0.007, 0, 0.6689], ["In", "4i", 0.3327, 0, 0.1497], ["Bi", "2a", 0, 0, 0], ["Bi", "4i", 0.3422, 0, 0.4933], ["Bi", "4i", 0.3474, 0, 0.8239]]}}, "notes_on_the_results": {"notes": ["The crystal's relaxation moved far from the starting structure.", "Started from a learned potential's guess instead, DFT relaxes the crystal into another form, with space group C2/m and 30.84 Å³ per atom, which is 23 meV per atom lower, and which the energy above the hull doesn't count.", "Neighbours in that form: In1 has 5 Bi (2 at 3.08, 1 at 3.14 and 2 at 3.20 Å) and 1 In at 3.17 Å. In2 has 6 Bi at 3.10 to 3.15 Å [octahedron]. Bi1 has 6 In (4 at 3.10 and 2 at 3.14 Å) [octahedron]. Bi2 has 3 Bi (1 at 3.14 and 2 at 3.18 Å) and 3 In (1 at 3.14 and 2 at 3.20 Å). Bi3 has 5 In (2 at 3.08, 2 at 3.13 and 1 at 3.15 Å) and 1 Bi at 3.14 Å.", "The other values and the later notes are of the crystal, and not of that form.", "The InBi in the mixture lies 13 meV per atom below a measured form, which is in space group P4/nmm (COD 9008957).", "Another structure of this formula, one from Alexandria in space group C2/m too but with its atoms arranged differently, lies 24 meV per atom above the crystal.", "No moments survive from a start with parallel spins."], "on_the_method": {"known_error": "On compounds with a large volume per atom in our tests, it missed measured formation enthalpies by 0.06 eV per atom and volumes by 1.7% on average. Its competing phases and elements may have used any of our builds. Put on one zero, their energies agreed within 0.13 meV per atom in nine of ten, but about one magnetic run in fifty ended in another state."}}, "run_times": {"relaxation_and_ground_state": ["The learned potential PET-MAD, first guess at the structure, which DFT may not use (9 atoms): 12 s on 4 vCPUs (AMD EPYC).", "r²SCAN+rVV10 single point, 4 runs (9 atoms): from 9 s (120 k-points, light settings) to 19 s (40 k-points, spin-polarised) on 4 vCPUs (AMD EPYC), summing to 57 s.", "r²SCAN+rVV10 single point, 4 runs (9 atoms): from 8 s (120 k-points, spin-polarised, light settings) to 13 s (392 k-points) on 16 vCPUs (AMD EPYC), summing to 40 s.", "r²SCAN+rVV10 relaxation, 8 runs (9 atoms): from 6 s (60 k-points, 2 steps) to 38 s (144 k-points, 20 steps) on 16 vCPUs (AMD EPYC), summing to 2.8 min.", "r²SCAN+rVV10 single point with band energies (9 atoms, 200 k-points, bands at 241 k-points): 16 s on 16 vCPUs (AMD EPYC).", "r²SCAN+rVV10 single point with density of states (9 atoms, 81 k-points, 648-point k-mesh for the density of states): 11 s on 16 vCPUs (AMD EPYC).", "r²SCAN+rVV10+SOC single point with density of states (9 atoms, 81 k-points, 648-point k-mesh for the density of states): 41 s on 16 vCPUs (AMD EPYC).", "Together these used 78 vCPU-minutes."]}}